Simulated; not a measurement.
{"formula": "Sr2CuGa", "space_group": "P2_1/m", "property": "orbital make-up of the electronic states", "method": {"name": "r²SCAN, with Löwdin's projections of the states", "program": "our DFT code", "known_error": "In our tests on 61 crystals, our DFT code and VASP agreed within 0.05 eV on a centre and 1 point on a share nine times in ten, but another choice of orbitals often changes a share by 10 to 60% of itself, and typically moves a centre by 0.1 eV, or by 0.3 for an early metal's d and 0.7 for a metal's p."}, "notes": ["Our DFT code projects the states on free atoms' orbitals, made orthogonal by Löwdin's method, and our own script averages over energy, so counts and shares are approximate.", "A shell's centre is the mean energy of the middle 80% of its filled states, over all its element's atoms, and its marks are the means around their 10% and 90% points. Its count includes its share of the bonds, so a formally empty shell has one too.", "Energies are from the Fermi level, and states are counted down to −12 eV, or −17 for Ga 4s and Ga 4p. A shell may have gaps between its marks, so its centre is a mean and needn't be a level. Weight in a distant band can pull a mark far out, and the centre too.", "Densities of states are of both spins, and are converged to about 5%, except beside narrow peaks and in dips. Those at the Fermi level are averaged over about 0.1 eV, so beside a steep edge they take in its tail.", "The rest of the states lies in shells that aren't named, such as most elements' outer s, or in no orbital, as between the atoms. Most metals' empty p shells aren't projected on, so their neighbours' counts and shares take in part of that weight.", "The empty d shell of Sr is projected on for the shares, and not for the counts.", "The d shell of Sr is wide enough to take in part of the neighbours' states, so its weight at the Fermi level can be too high."], "caution": "The crystal's structure or ground state is in some doubt; see the notes after the results.", "values": {"filled_shells": {"Cu 3d": {"electrons_per_atom": 9.8, "centre_eV": -2.97, "lower_mark_eV": -3.2, "upper_mark_eV": -2.6}, "Ga 4s": {"electrons_per_atom": 1.6, "centre_eV": -6.02, "lower_mark_eV": -7.0, "upper_mark_eV": -2.3}, "Ga 4p": {"electrons_per_atom": 3.5, "centre_eV": -1.43, "lower_mark_eV": -3.5, "upper_mark_eV": -0.2}}, "states_at_the_fermi_level_per_eV_per_atom": 0.5, "mean_states_per_eV_per_atom_in_ranges_from_the_fermi_level": {"−1.5 to 0 eV": 0.57, "−0.3 to 0 eV": 0.6, "0 to 0.3 eV": 0.58, "0 to 1.5 eV": 0.7}, "shares_at_the_fermi_level_percent": {"Sr 4d": 44, "Ga 4p": 37, "Cu 3d": 4, "Ga 4s": 1, "the rest": 15}, "states_at_the_fermi_level_per_eV_per_atom_of_its_element": {"Sr 4d": 0.44, "Cu 3d": 0.077, "Ga 4s": 0.016, "Ga 4p": 0.74}}, "structure": {"cell": {"a": 5.871, "b": 4.558, "c": 9.031, "beta": 101.34}, "sites": [["Sr", "2e", 0.2206, 0.25, 0.4331], ["Sr", "2e", 0.7178, 0.25, 0.9207], ["Cu", "2e", 0.188, 0.25, 0.7715], ["Ga", "2e", 0.6854, 0.25, 0.269]], "relaxed_in": "r²SCAN", "starting_structure": "a guess, made by putting other elements into a known structure and scaling its cell"}, "ground_state": {"method": "r²SCAN", "program": "our DFT code", "energy_above_hull_meV_per_atom": 37, "magnetic_order": "none"}, "notes_on_the_results": {"notes": ["Within 1.5 eV of the Fermi level the density of states, per eV and atom and averaged over about 0.1 eV, is highest (1.09) at the upper end of that range. Within 1.5 eV of the Fermi level it is lowest (0.42) at −1.25 eV.", "The remaining notes are on the crystal's structure and ground state.", "Another structure of this formula, one from Alexandria in space group R3m, lies 19 meV per atom below the crystal."]}, "run_times": {"this_property": ["Our DFT code, r²SCAN single point with density of states, 2 runs (8 atoms, 192 k-points, 1,440-point k-mesh for the density of states): 56 to 60 s each on 16 vCPUs (Intel Xeon).", "Of these, the runs added for the analysis of the shells (methods run: r²SCAN) used 15 vCPU-minutes.", "Of these, the runs added for the analysis of the Fermi level (methods run: r²SCAN) used 16 vCPU-minutes.", "A calculation may also rest on runs that weren't added for it."]}}